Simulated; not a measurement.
{"material": "amorphous SiO₂/largely crystalline HfO₂ with an oxide layer of Ag", "family": "dipole layers between amorphous silica and largely crystalline hafnia", "design": {"dopant": "Ag", "codopant": null, "share": 50}, "added_cations_1e14_per_cm2": {"Ag": 7.26}, "method": "Learned potentials made this structure. NEP89 quenched the two films, and PET-MAD relaxed them, and then, with every mass set to 25 u, melted the middle of the stack at 5000 K, held it at 3200 K for 4.5 ps, cooled it to 1400 K in 9 ps and then to 100 K, and relaxed it. r²SCAN at 500 eV (PAW, Γ point, dipole correction) then relaxed it for up to 12 steps, towards 0.12 eV/Å. Atoms tagged 0 stayed where the potentials put them, and those tagged 2 moved as one body. The undoped stacks' and crystalline oxides' values were calculated beforehand in the DFT code, with the same PAW files. A threshold shift is the vacuum step of a blank, which is the same stack with a layer of HfO₂, less this stack's.", "check_against_measurements": "This method missed its check: for six elements, differences between mean shifts were 0.32 V off, where 0.25 was allowed and predicting no change gives 0.44. That supports a large change's direction, and not its size. The other quantities are unchecked. No measured shift was compared for Ag.", "limits": "There is no silicon channel, gate metal or fixed charge, and the layer was put at the interface by hand. The potentials have no explicit long-range electrostatics. PET-MAD's energies favour large dipoles more than r²SCAN's do, so it probably exaggerates differences between layers. The slab's free faces can set its gap. The melt's height is fixed by an assumed volume for each oxide, which the added thickness mostly repeats.", "note": "This is one small glass. Its step scatters from glass to glass by 0.6 to 1.2 V, depending on the layer, so only the mean of many is a prediction. A state's shares are as the DFT code divides it among the atoms, and another division would give other shares.", "zero_of_the_shifts": "The blank only adds HfO₂ to HfO₂, which should shift nothing, yet its vacuum step lies 0.26 ± 0.05 V from that of the stack with no layer, for an unknown cause. So the zero of these shifts is unsure by about that much, and those from the blank were mostly more negative than the measured ones.", "threshold_shift_of_all_cells_V": {"mean": -0.943, "standard_error": 0.082, "cells": 121, "mean_from_the_stack_with_no_layer": -0.669}, "r2SCAN": {"vacuum_step_hafnia_less_silica_eV": -0.119, "slab_gap_eV": 1.834, "highest_filled_state_shares": {"O": 0.36, "Si": 0.01, "Hf": 0.02, "Ag": 0.6}, "lowest_empty_state_shares": {"O": 0.43, "Si": 0.05, "Hf": 0.03, "Ag": 0.49}, "threshold_shift_V": -1.541, "largest_force_left_eV_per_angstrom": 0.998, "dopants": {"Ag": {"effective_coordination_number": 3.19, "oxygen_bond_angstrom": 2.325, "share_of_its_oxygens_on_Si": 0.47, "share_of_its_oxygens_on_Hf": 0.58}}, "Si_O_Si_bridges": 46, "oxygens_on_one_Si": 4, "O_O_bonds": 0}, "structure_from_the_learned_potentials": {"cell_angstrom": [10.5, 10.5, 29.0], "elements": "O O O O O O Si O O O O Si O Si O O O O O O Si Si O O O Si O O Si Si O O Si O O O Si Si O O O Si O Si O Si O O O O O Si Si Si O O Si Si O Si O Si O Si O O O Si O O O Si O Hf Hf O O Hf O Hf Hf O O Hf O O Hf O O O O O Hf Hf Hf O O O O O O Hf O Hf O O O Hf O Hf O Hf Hf Hf O O Hf O O O O O O Hf O O O O O O O O Hf O O O Hf Hf O O Hf Hf O O O Ag O Ag O Ag Ag Ag Ag Ag Ag O", "tags": "011100101001001010101011100101000010110010110100011001110010010011011101122211221122222221111111222122221222111221111121211112221121122121222111111111111111", "positions_angstrom": [[5.513, 0.102, 5.762], [7.206, 0.674, 15.067], [10.466, 6.316, 12.449], [6.139, 7.043, 10.499], [1.048, 9.253, 6.525], [4.401, 6.578, 8.65], [4.381, 3.649, 9.963], [0.268, 1.223, 5.721], [5.876, 0.836, 12.625], [9.171, 1.807, 7.707], [7.974, 6.078, 5.592], [6.433, 2.315, 12.16], [6.774, 4.021, 6.571], [9.333, 6.546, 8.334], [8.23, 10.056, 12.042], [2.059, 8.61, 8.839], [9.556, 0.615, 9.944], [5.366, 3.629, 8.652], [9.314, 6.523, 9.966], [2.837, 3.448, 9.212], [5.031, 7.738, 9.566], [8.251, 4.642, 6.371], [4.14, 4.946, 10.915], [7.934, 6.853, 12.313], [3.934, 4.06, 13.527], [6.03, 10.327, 8.776], [4.247, 4.987, 6.608], [6.342, 10.441, 10.329], [10.263, 1.562, 8.859], [2.381, 8.904, 10.377], [8.074, 7.434, 7.78], [4.642, 2.486, 6.353], [9.298, 1.867, 6.087], [9.106, 3.44, 5.649], [10.408, 1.055, 12.314], [2.879, 0.58, 6.261], [6.606, 10.088, 11.91], [1.4, 6.313, 11.685], [4.71, 0.629, 8.235], [7.489, 8.835, 5.666], [2.288, 0.71, 13.441], [4.408, 0.924, 6.645], [1.493, 7.792, 11.111], [1.553, 0.989, 12.068], [7.22, 0.104, 7.722], [4.072, 5.26, 12.531], [5.75, 8.758, 8.539], [9.016, 5.047, 7.76], [2.831, 7.26, 6.705], [1.885, 2.49, 11.449], [1.98, 10.365, 10.934], [1.318, 0.357, 6.641], [1.547, 7.996, 7.432], [1.558, 3.508, 10.231], [2.649, 6.13, 12.7], [1.342, 5.056, 10.655], [7.268, 7.373, 6.346], [4.265, 6.544, 7.028], [6.055, 8.713, 12.513], [5.257, 3.793, 7.04], [1.049, 0.831, 8.178], [6.375, 7.18, 12.096], [5.643, 7.14, 6.386], [7.098, 10.354, 6.11], [5.346, 2.77, 10.999], [3.966, 8.541, 10.51], [0.276, 7.023, 7.714], [9.053, 0.824, 11.472], [7.902, 2.005, 11.418], [0.22, 2.99, 9.47], [8.124, 0.929, 5.449], [9.099, 6.015, 11.545], [7.336, 10.016, 17.943], [0.375, 1.909, 23.121], [0.375, 7.164, 23.119], [5.628, 3.062, 23.542], [9.056, 9.955, 19.882], [7.19, 2.511, 15.479], [9.129, 8.314, 23.544], [9.126, 9.749, 22.015], [2.076, 3.686, 17.919], [3.906, 4.851, 17.852], [2.12, 8.312, 23.545], [7.375, 7.166, 23.124], [7.375, 0.66, 21.534], [3.874, 0.66, 21.532], [2.125, 4.498, 22.022], [5.626, 8.314, 23.551], [9.126, 5.872, 23.492], [5.621, 4.766, 19.852], [5.662, 2.006, 19.631], [9.301, 7.24, 19.367], [5.658, 8.619, 18.288], [8.918, 8.815, 18.218], [7.358, 0.946, 19.383], [2.012, 7.185, 19.337], [7.379, 3.386, 21.727], [3.875, 5.911, 21.537], [0.378, 5.903, 21.539], [7.331, 2.223, 17.693], [0.377, 3.377, 21.73], [3.875, 7.162, 23.123], [5.622, 0.622, 23.489], [2.124, 9.747, 22.014], [4.296, 10.161, 17.701], [0.375, 8.627, 21.721], [2.128, 5.87, 23.493], [5.627, 4.503, 22.018], [7.332, 7.49, 17.801], [3.988, 0.728, 19.37], [4.124, 7.505, 17.739], [5.625, 9.75, 22.02], [9.129, 4.5, 22.021], [7.377, 6.057, 19.385], [0.251, 4.87, 17.867], [9.084, 4.717, 19.878], [5.541, 3.466, 18.189], [5.631, 9.957, 19.907], [2.123, 3.059, 23.55], [7.356, 4.679, 17.942], [3.876, 3.385, 21.733], [1.94, 3.758, 15.988], [2.107, 4.653, 19.854], [3.852, 6.231, 19.337], [3.561, 2.357, 18.326], [9.124, 0.619, 23.488], [3.876, 8.634, 21.734], [0.375, 0.653, 21.536], [5.656, 7.258, 19.772], [0.674, 2.24, 18.174], [7.374, 5.912, 21.54], [9.017, 3.312, 15.934], [0.28, 0.662, 19.312], [9.126, 3.062, 23.547], [5.623, 5.872, 23.492], [5.43, 3.172, 16.169], [7.376, 1.916, 23.117], [0.438, 6.017, 19.494], [7.374, 8.634, 21.733], [2.124, 0.617, 23.486], [3.874, 1.912, 23.118], [9.116, 3.495, 18.03], [2.131, 10.448, 19.824], [0.109, 9.785, 17.783], [9.1, 1.975, 19.48], [7.962, 3.712, 9.661], [8.861, 4.453, 11.625], [4.096, 5.067, 15.559], [5.335, 6.237, 12.885], [9.245, 3.861, 13.757], [5.466, 0.1, 15.994], [2.21, 8.821, 17.659], [4.249, 1.93, 14.316], [1.324, 4.869, 14.298], [1.588, 2.018, 14.929], [6.744, 3.151, 13.49]]}, "structure_after_r2SCAN": {"cell_angstrom": [10.5, 10.5, 29.0], "elements": "O O O O O O Si O O O O Si O Si O O O O O O Si Si O O O Si O O Si Si O O Si O O O Si Si O O O Si O Si O Si O O O O O Si Si Si O O Si Si O Si O Si O Si O O O Si O O O Si O Hf Hf O O Hf O Hf Hf O O Hf O O Hf O O O O O Hf Hf Hf O O O O O O Hf O Hf O O O Hf O Hf O Hf Hf Hf O O Hf O O O O O O Hf O O O O O O O O Hf O O O Hf Hf O O Hf Hf O O O Ag O Ag O Ag Ag Ag Ag Ag Ag O", "tags": "011100101001001010101011100101000010110010110100011001110010010011011101122211221122222221111111222122221222111221111121211112221121122121222111111111111111", "positions_angstrom": [[5.513, 0.102, 5.762], [6.847, 0.243, 14.842], [10.504, 6.2, 12.461], [6.136, 7.028, 10.483], [1.048, 9.253, 6.525], [4.401, 6.578, 8.65], [4.349, 3.632, 9.949], [0.268, 1.223, 5.721], [5.7, 0.71, 12.51], [9.171, 1.807, 7.707], [7.974, 6.078, 5.592], [6.245, 2.184, 12.096], [6.774, 4.021, 6.571], [9.333, 6.546, 8.334], [8.213, 10.049, 12.057], [2.059, 8.61, 8.839], [9.499, 0.608, 9.9], [5.366, 3.629, 8.652], [9.356, 6.522, 9.96], [2.837, 3.448, 9.212], [5.022, 7.744, 9.572], [8.251, 4.642, 6.371], [4.193, 4.915, 10.918], [7.982, 6.821, 12.274], [3.815, 4.073, 13.537], [6.03, 10.327, 8.776], [4.247, 4.987, 6.608], [6.4, 10.363, 10.311], [10.263, 1.562, 8.859], [2.34, 8.898, 10.394], [8.074, 7.434, 7.78], [4.642, 2.486, 6.353], [9.298, 1.867, 6.087], [9.106, 3.44, 5.649], [10.315, 1.139, 12.219], [2.879, 0.58, 6.261], [6.586, 10.014, 11.917], [1.438, 6.313, 11.674], [4.71, 0.629, 8.235], [7.489, 8.835, 5.666], [2.0, 0.752, 13.53], [4.408, 0.924, 6.645], [1.394, 7.797, 11.085], [1.468, 1.008, 12.078], [7.22, 0.104, 7.722], [4.078, 5.248, 12.543], [5.75, 8.758, 8.539], [9.016, 5.047, 7.76], [2.831, 7.26, 6.705], [1.881, 2.479, 11.447], [1.939, 10.356, 10.969], [1.318, 0.357, 6.641], [1.547, 7.996, 7.432], [1.558, 3.5, 10.236], [2.745, 6.242, 12.603], [1.369, 5.056, 10.637], [7.268, 7.373, 6.346], [4.265, 6.544, 7.028], [6.066, 8.63, 12.513], [5.257, 3.793, 7.04], [1.049, 0.831, 8.178], [6.408, 7.112, 12.082], [5.643, 7.14, 6.386], [7.098, 10.354, 6.11], [5.198, 2.628, 10.919], [3.932, 8.524, 10.514], [0.276, 7.023, 7.714], [8.957, 0.83, 11.414], [7.762, 1.961, 11.373], [0.222, 2.98, 9.476], [8.124, 0.929, 5.449], [9.133, 5.964, 11.515], [6.795, 9.49, 17.584], [-0.157, 1.385, 22.772], [-0.156, 6.64, 22.77], [5.096, 2.538, 23.194], [8.53, 9.403, 19.515], [6.782, 2.05, 15.298], [8.598, 7.79, 23.195], [8.595, 9.225, 21.666], [1.578, 3.204, 17.547], [3.405, 4.292, 17.604], [1.589, 7.788, 23.196], [6.843, 6.642, 22.775], [6.843, 0.136, 21.186], [3.343, 0.136, 21.183], [1.594, 3.974, 21.673], [5.094, 7.79, 23.203], [8.594, 5.348, 23.144], [5.125, 4.256, 19.532], [5.124, 1.448, 19.295], [8.784, 6.72, 18.987], [5.126, 8.092, 17.89], [8.385, 8.301, 17.836], [6.831, 0.39, 19.054], [1.523, 6.691, 18.963], [6.847, 2.862, 21.379], [3.344, 5.387, 21.188], [-0.153, 5.379, 21.191], [6.862, 1.718, 17.444], [-0.155, 2.853, 21.381], [3.343, 6.638, 22.775], [5.091, 0.098, 23.14], [1.593, 9.223, 21.665], [3.776, 9.618, 17.327], [-0.156, 8.103, 21.372], [1.596, 5.346, 23.145], [5.095, 3.979, 21.669], [6.803, 6.962, 17.444], [3.451, 0.182, 19.006], [3.664, 6.877, 17.256], [5.093, 9.226, 21.671], [8.598, 3.976, 21.672], [6.861, 5.552, 19.024], [-0.248, 4.362, 17.553], [8.579, 4.208, 19.55], [5.015, 2.94, 17.91], [5.095, 9.412, 19.548], [1.592, 2.535, 23.201], [6.867, 4.165, 17.613], [3.344, 2.861, 21.384], [1.581, 3.468, 15.624], [1.581, 4.154, 19.505], [3.332, 5.702, 19.019], [3.012, 1.81, 17.984], [8.593, 0.095, 23.139], [3.345, 8.11, 21.386], [-0.157, 0.129, 21.187], [5.102, 6.751, 19.39], [0.158, 1.733, 17.853], [6.843, 5.388, 21.191], [8.662, 2.751, 15.724], [-0.237, 0.12, 18.963], [8.594, 2.538, 23.198], [5.092, 5.348, 23.143], [4.98, 2.716, 15.911], [6.844, 1.392, 22.768], [-0.06, 5.537, 19.154], [6.843, 8.11, 21.384], [1.592, 0.093, 23.137], [3.343, 1.388, 22.769], [8.653, 2.96, 17.832], [1.6, 9.898, 19.468], [-0.434, 9.279, 17.41], [8.599, 1.416, 19.215], [7.764, 3.747, 9.673], [8.825, 4.414, 11.526], [3.759, 5.21, 15.48], [5.418, 6.133, 12.876], [8.935, 3.626, 13.642], [4.898, -0.268, 15.558], [1.687, 8.293, 17.165], [3.41, 1.903, 14.54], [0.912, 4.81, 14.179], [0.26, 1.707, 14.867], [6.533, 3.011, 13.417]]}, "run_times": ["melt and quench of 2 cells with the learned potential PET-MAD, 64 runs (156 atoms): 2,082 to 5,046 s each on 4 vCPUs (AMD EPYC, Intel Xeon).", "r²SCAN relaxation, 124 runs (156 atoms): 103 to 966 s each on 16 vCPUs (AMD EPYC, Intel Xeon).", "HSE06 single point, 4 runs (156 atoms): 426 to 676 s each on 16 vCPUs (AMD EPYC, Intel Xeon)."]}